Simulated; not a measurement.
{"formula": "CuAsO3", "space_group": "Pmma", "property": "relaxed structure and formation energy", "method": {"name": "r²SCAN+rVV10", "program": "dft", "known_error": "On layered crystals in our tests, it missed measured formation enthalpies by 0.08 eV per atom and volumes by 1.9% on average. Its competing phases and elements may have used any of our builds. Put on one zero, their energies agreed within 0.13 meV per atom in nine of ten, but about one magnetic run in fifty ended in another state."}, "notes": ["A learned potential took the relaxation's first steps, and DFT finished it. No distortion of lower symmetry was looked for, except any that an order of spins or orbitals brings, so the crystal may be unstable against one.", "The hull is built from a list of measured and predicted phases of these elements, in the same method. Most of those were relaxed by a learned potential and then loosely by DFT, which in a few left the potential's cell as it was.", "In our tests the cohesive energies of 22 transition metals missed by 0.4 eV per atom on average, and a compound carries its elements' errors in proportion.", "A label such as As1 counts that element's sites, in the structure's order.", "The formation energy is relative to fcc Cu, grey As and O₂ molecules.", "r²SCAN binds monovalent Cu in oxides too weakly against divalent Cu and the metal, by about 0.1 eV for each Cu atom in our test against measurement. So it makes Cu₂O unstable against CuO and Cu, though the real one is stable.", "Without a U, r²SCAN+rVV10 can turn an insulating oxide or halide with moments into a metal.", "r²SCAN+rVV10 can give a metal moments that are too large, or that the real one lacks, and can choose the wrong order."], "caution": "Some of these results are doubtful; see the notes after them.", "values": {"formation_energy_eV_per_atom": -1.013, "energy_above_hull_meV_per_atom": 122, "cohesive_energy_eV_per_atom": 4.16, "band_gap_eV": 0.0, "states_at_fermi_level_per_eV_per_atom": 0.06, "unenhanced_sommerfeld_coefficient_mJ_per_K2_per_mol_of_atoms": 0.14, "density_g_per_cm3": 5.05, "volume_Å3_per_atom": 12.25, "magnetic_order": "antiferromagnetic", "kind_of_order_is_decided_in_this_method": true, "net_moment_μB_per_formula_unit": 0.0, "dimensions_of_bonding": 3, "is_polar": false, "nearest_neighbours_Å": {"As–O": 1.68, "Cu–O": 2.0}, "neighbours": {"Cu": "6 O (2 at 2.00, 2 at 2.04 and 2 at 2.66 Å)", "As1": "4 O (2 at 1.78 and 2 at 2.02 Å, the nearest two 97° apart)", "As2": "4 O (2 at 1.68 and 2 at 1.69 Å) [AsO₄ tetrahedron]", "O1": "1 As at 1.78 Å and 2 Cu at 2.00 Å", "O2": "1 As at 1.69 Å and 2 Cu at 2.04 Å", "O3": "2 As at 1.68 and 2.02 Å (122° apart) and 2 Cu at 2.66 Å"}, "shortest_distances_of_other_pairs_Å": {"Cu–Cu": 3.15}, "lowest_mixture_of_other_formulas": [{"formula": "Cu3(AsO4)2", "space_group": "P2_1/c", "share_of_atoms": 0.65, "formation_energy_eV_per_atom": -1.12, "structure_is_from": "the Materials Project"}, {"formula": "CuAs2O4", "space_group": "P4_2/mbc", "share_of_atoms": 0.35, "formation_energy_eV_per_atom": -1.16, "structure_is_from": "the Materials Project"}], "energy_above_that_mixture_meV_per_atom": 122}, "structure": {"cell": {"a": 8.278, "b": 6.479, "c": 4.568}, "sites": [["Cu", "4g", 0, 0.2428, 0], ["As", "2e", 0.25, 0, 0.4761], ["As", "2f", 0.25, 0.5, 0.4217], ["O", "4i", 0.0893, 0, 0.2167], ["O", "4j", 0.0836, 0.5, 0.2065], ["O", "4k", 0.25, 0.2904, 0.6393]], "relaxed_in": "r²SCAN+rVV10", "before_relaxation": {"source": "a calculated one from the Alexandria database", "space_group": "Pmma", "cell": {"a": 8.798, "b": 3.234, "c": 4.954}, "sites": [["Cu", "2a", 0, 0, 0], ["As", "2f", 0.25, 0.5, 0.3997], ["O", "2e", 0.25, 0, 0.5787], ["O", "4j", 0.0892, 0.5, 0.1893]]}}, "notes_on_the_results": {"notes": ["The states at the Fermi level are averaged over about 0.1 eV. Its bands overlap so little that this average may be what gives it most of them, so they and the Sommerfeld coefficient are only rough.", "The crystal's relaxation began in space group Pmma with 10 atoms in the primitive cell, and didn't keep that symmetry.", "Through its 6 O, Cu shares edges with 2 Cu, and corners with 2 Cu (Cu–O–Cu 102°) and 8 As. Through its 4 O, each As shares corners with 8 Cu and 2 As (As–O–As 122°).", "The strongest bonds, judged by their lengths, form layers, but the longer bonds between those, of which the shortest is Cu–O at 2.66 Å, add up to enough for the network to count as three-dimensional. They wouldn't if all were about 0.1 Å longer, so calling it three-dimensional says little about how firmly the layers hold.", "Another structure of this formula, one from the Materials Project in space group R-3, is level with the crystal, and its volume is about 16% smaller.", "Against the structure on which the magnetic orders were first compared, the lowest one's relaxation strains the crystal by up to 2.7% and shifts atoms by up to 0.27 Å.", "Any gap is under 0.05 eV, as the valence and conduction bands touch or nearly do. They are at most 0.01 eV apart."]}, "run_times": {"relaxation_and_ground_state": ["The learned potential PET-MAD, first guess at the structure, which DFT may not use (10 atoms): 14 s on 4 vCPUs (AMD EPYC).", "r²SCAN+rVV10 single point, 14 runs (10 atoms): from 6 s (144 k-points, light settings) to 13 s (168 k-points, spin-polarised, light settings) on 4 vCPUs (AMD EPYC), summing to 2.5 min.", "r²SCAN+rVV10 single point, 18 runs (spin-polarised, light settings): from 5 s (20 atoms, 72 k-points) to 19 s (40 atoms, 40 k-points) on 16 vCPUs (AMD EPYC), summing to 3.1 min.", "r²SCAN+rVV10 relaxation, 12 runs (spin-polarised): from 19 s (10 atoms, 720 k-points, 3 steps) to 3.0 min (40 atoms, 192 k-points, 5 steps) on 16 vCPUs (AMD EPYC), summing to 12 min.", "r²SCAN+rVV10 single point with band energies, 2 runs (40 atoms, 192 k-points, spin-polarised): 68 s (bands at 11 k-points) and 2.2 min (bands at 107 k-points) on 16 vCPUs (AMD EPYC).", "Together these used 5.1 vCPU-hours."]}}